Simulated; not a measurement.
{"material": "amorphous Zn₆₉Sn₂₄Al₇ oxide", "nominal_atomic_percent": {"Al": 3.08, "O": 56.04, "Sn": 10.55, "Zn": 30.33}, "how_its_cells_were_made": "The learned potential PET-MAD-S 1.6 cooled 6 melts of about 99 atoms (starting temperature 3100 to 3500 K) at 67 to 230 K/ps, with its pressure corrected to DFT's, to 45% of their starting temperature, and then to 300 K in a few ps. VASP, in r²SCAN+rVV10 without spin, then relaxed each glass's atoms and volume at 0 K. Springs kept the hot anions from pairing. So fast a quench leaves more disorder than a real glass has, and the composition may really crystallise or unmix.", "cell": "Number 3 of 6. One cell's values scatter about the glass's.", "atoms_in_the_cell": {"Al": 4, "O": 56, "Sn": 10, "Zn": 30}, "structure": {"method": "A learned potential's quench, last relaxed in r²SCAN+rVV10 by our DFT code.", "cubic_cell_side_angstrom": 10.641, "positions_angstrom": {"Al": [[2.63, 2.0, 10.41], [7.19, 8.07, 9.77], [5.12, 0.16, 0.48], [10.54, 5.84, 2.91]], "O": [[0.5, 1.2, 6.49], [0.9, 5.64, 6.44], [8.81, 4.65, 7.04], [10.48, 4.18, 2.23], [3.59, 1.9, 8.71], [3.52, 0.83, 0.73], [2.93, 6.9, 8.25], [8.28, 2.41, 5.63], [2.03, 8.64, 10.35], [7.19, 7.72, 3.58], [2.68, 3.61, 3.22], [3.81, 5.68, 5.19], [3.13, 0.66, 6.4], [7.42, 2.72, 2.46], [0.54, 3.4, 4.74], [6.95, 3.69, 9.26], [1.91, 0.83, 3.91], [1.29, 2.39, 0.92], [4.65, 4.66, 8.0], [1.45, 6.18, 3.6], [10.31, 9.75, 4.84], [10.45, 6.73, 9.12], [2.42, 8.39, 5.58], [7.78, 0.11, 4.24], [5.13, 5.17, 2.51], [6.09, 10.37, 6.55], [3.48, 9.72, 8.46], [4.44, 7.89, 3.27], [1.28, 1.21, 9.27], [9.06, 9.65, 1.99], [5.85, 0.7, 9.6], [2.0, 5.55, 0.35], [4.54, 9.13, 0.64], [5.66, 7.25, 6.1], [2.95, 3.29, 6.05], [5.79, 8.43, 8.79], [9.78, 3.92, 9.82], [7.67, 6.54, 9.08], [10.06, 6.81, 1.51], [5.88, 2.32, 7.19], [7.79, 5.06, 1.01], [3.71, 3.54, 10.61], [5.18, 2.35, 4.57], [1.56, 8.93, 2.45], [0.62, 9.14, 7.48], [6.27, 0.08, 1.79], [1.62, 3.89, 8.58], [4.64, 6.26, 10.24], [9.98, 1.33, 3.12], [6.89, 7.78, 0.83], [8.42, 7.9, 6.4], [9.18, 5.55, 4.07], [8.86, 1.48, 8.33], [6.53, 4.9, 4.97], [8.43, 9.2, 9.32], [8.62, 1.43, 0.39]], "Sn": [[3.12, 5.1, 9.3], [1.44, 10.17, 5.74], [8.12, 0.77, 2.3], [3.95, 8.14, 9.62], [2.03, 4.77, 4.96], [5.51, 6.5, 4.2], [4.75, 0.45, 7.77], [1.97, 2.2, 7.43], [0.96, 2.48, 2.95], [7.81, 2.92, 7.55]], "Zn": [[8.47, 7.83, 1.99], [9.48, 3.96, 5.29], [5.85, 8.82, 2.31], [10.16, 1.89, 9.78], [3.41, 1.78, 4.58], [3.82, 7.23, 6.49], [1.55, 9.94, 8.97], [9.02, 5.79, 10.27], [1.26, 7.37, 7.07], [6.65, 8.6, 6.98], [2.69, 9.79, 1.29], [7.83, 0.34, 9.52], [0.08, 9.97, 2.89], [8.01, 6.1, 5.77], [0.59, 4.19, 0.41], [6.15, 5.59, 8.68], [9.53, 8.21, 8.05], [8.47, 4.31, 2.69], [9.55, 0.99, 5.16], [10.56, 4.99, 8.09], [4.93, 3.89, 6.11], [8.38, 8.95, 4.72], [6.07, 5.99, 0.99], [6.55, 1.18, 5.27], [7.95, 3.26, 0.25], [0.82, 7.25, 0.2], [3.37, 4.6, 1.7], [5.93, 3.57, 3.35], [2.54, 7.83, 3.65], [5.18, 2.96, 9.2]]}}, "density": {"method": "The volume that VASP's r²SCAN+rVV10 gave after the learned potential's quench.", "known_error": "It was 4% from the measured density (root mean square) in 45 oxide glasses and dense films.", "g_per_cm3": 5.72}, "thermal_conductivity": {"method": "Calculated by the harmonic theory of Allen and Feldman, in r²SCAN+rVV10 without spin, by our plane-wave PAW DFT code. That relaxed the cell's atoms again at its volume, to 0.003 eV/Å, and found its force constants by perturbation theory, at 500 eV and Γ. They were interpolated to 4×4×4 wavevectors, with the long-ranged forces of the Born charges. A mode's diffusivity sums its couplings to the others by the heat flux, and we gave that sum's delta function a Gaussian's standard deviation of 1 meV, which is four spacings of the lower half of the modes. The modes have Bose–Einstein statistics, and the structure is frozen at every temperature. Anharmonicity, the long free paths of sound waves, any electrons' heat and a film's interfaces are left out.", "known_error": "It usually reads low, and it failed its check on films. For about 55 bulk oxide glasses at room temperature, it gave a median 0.8 of the measured value, and 0.65 to 1.1 for eight in ten. About a quarter of those were measured as diffusivities, which we multiplied by our own heat capacities. For 19 oxide and nitride films the median was 0.8 too, but that range was 0.5 to 1.6, and it predicted the changes between one laboratory's films no better than assuming none. In–Zn and In–Ga–Zn oxides read 0.45 to 0.75, and no oxide of Hf or Zr could be checked. Other temperatures are nearly unchecked, and the cold values can be much lower still, as Si₃N₄'s was at 100 K.", "at_300_k_w_per_m_k": 0.773, "along_x_y_and_z_at_300_k_w_per_m_k": [0.808, 0.784, 0.727], "by_temperature_w_per_m_k": {"100 K": 0.43, "150 K": 0.569, "200 K": 0.664, "250 K": 0.728, "300 K": 0.773, "400 K": 0.826, "500 K": 0.855, "600 K": 0.872}}, "dielectric_response": {"method": "Perturbation theory in r²SCAN+rVV10 by our DFT code, on a shifted 2×2×2 mesh, with the ions' part from the harmonic modes at Γ. One soft mode can dominate that part in a cell.", "known_error": "These weren't themselves checked against measurements. In 356 oxide cells both constants were a median 2% above those of a method in VASP, whose static constant erred by about 25% against measured oxides. That one was 1.6 to 1.8 times too high for five of nine films with much La or Zr, and only 0.4 to 0.6 of the four highest measured constants, those of Nb₂O₅, SrTa₂O₆, LaLuO₃ and a bismuth borate.", "electronic_dielectric_constant": 4.03, "static_dielectric_constant": 12.8, "mean_born_charges_e": {"Al": 2.69, "O": -2.04, "Sn": 3.93, "Zn": 2.13}}, "notes_on_the_results": {"remarks": ["1 of the 6 melts showed Bragg peaks at first, and ended amorphous only when cooled again, faster."]}, "run_times": ["r²SCAN+rVV10 relaxation, perturbation theory with a field and Allen–Feldman sums in our DFT code (100 atoms): 632 s on 16 vCPUs (AMD EPYC)."]}